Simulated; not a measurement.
{"formula": "Mg2Ge3O8", "space_group": "C2/m", "property": "large polarons", "method": {"name": "r²SCAN, by Fröhlich's model and Feynman's solution of it, from the band masses, the Born charges and the vibrations at Γ", "program": "dft", "known_error": "In our tests on six simple semiconductors and halides, the electrons' coupling lay within 20% of the value that follows from measurements in five (listed by Devreese, arXiv:cond-mat/0004497) and was half of it in CuCl (whose measured phonon we took from memory), and holes, edges of d or f bands and compounds of Pb, Bi or Po weren't tested."}, "notes": ["Masses are in electron masses, at the polar phonons' energy from each band edge, and α is the Fröhlich coupling. The model leaves out short-range forces, which can trap a carrier whatever its α.", "Here k is in the reciprocal vectors of the cell that is given.", "The remaining notes are on the crystal's structure and ground state.", "The gap in r²SCAN is typically 20 to 30% too narrow, by our tests."], "structure": {"cell": {"a": 9.912, "b": 5.691, "c": 4.882, "beta": 102.67}, "sites": [["Mg", "4i", 0.2874, 0, 0.8953], ["Ge", "2a", 0, 0, 0], ["Ge", "4h", 0, 0.2603, 0.5], ["O", "4i", 0.0999, 0, 0.3728], ["O", "4i", 0.3946, 0, 0.5992], ["O", "8j", 0.1135, 0.2262, 0.8697]], "relaxed_in": "r²SCAN", "starting_structure": "a calculated one from the Alexandria database"}, "values": {"electron_frohlich_coupling": 1.5, "electron_polaron_binding_meV": 128, "electron_polaron_mass_m_e": 0.47, "hole_frohlich_coupling": 5.62, "hole_polaron_binding_meV": null, "hole_polaron_mass_m_e": null, "mean_longitudinal_polar_phonon_meV": 84}, "ground_state": {"method": "r²SCAN", "program": "dft", "energy_above_hull_meV_per_atom": 37, "magnetic_order": "none"}, "notes_on_the_results": {"notes": ["ε∞ is 3.28 and ε₀ is 9.33, and 1/ε∞ − 1/ε₀, as a mean over directions, is 0.197. The longitudinal polar modes that screen most lie between 63 and 96 meV.", "Electrons, at Γ: the conductivity mass is 0.36, and α uses ⟨√m⟩² = 0.35. Summed over the polar modes, α is 1.50, and with a mean phonon of 83 meV the length √(ħ/2mω) is 11.4 Å. The polaron is bound by 128 meV, and its mass is 0.47.", "Holes, at a point near k = (0.15, 0.48, −0.29): the conductivity mass is 5.1, and α uses ⟨√m⟩² = 4.9. Summed over the polar modes, α is 5.62, and with a mean phonon of 83 meV the length √(ħ/2mω) is 3.1 Å. The polaron is bound by 516 meV, and its mass is 35. With the band's anisotropy, the coupling adds to the polaron's mass, to first order, as α = 6.71 would in a round band. By direction and band, the masses run from about 2.3 to 16 or more, so one mass stands for them only roughly. The polaron's binding and mass count as no value, since so strongly coupled a carrier may well trap itself and hop, which a large polaron's model doesn't describe.", "Each band within 0.12 eV of an edge is calculated out to 0.4 Å⁻¹ from it, and interpolated smoothly between the calculated directions. The conductivity mass is from the carriers' mean squared speed in those bands, by Boltzmann's weights. Their kT is set to two fifths of the phonons' energy, so that a parabolic band's current would be carried at that energy.", "For the coupling and the range of masses, a band is taken as a parabola in each direction, which understates α and the polaron's mass where it flattens further out. Where it doesn't reach the phonons' energy, the parabola is fitted where it comes nearest to that, and is rough. In the coupling, a split-off band counts by its Boltzmann factor at 300 K, or is left out if it's over 0.04 eV away and flat in some direction. A polaron's mass is the conductivity mass times the factor that Feynman's whole solution gives for the ellipsoid that best fits its band."]}, "run_times": {"this_property": ["r²SCAN DFPT Γ-point phonons, permittivity and Born charges with their ground state (13 atoms, 64 k-points, 64-point k-mesh for the density and further k-points of its own for the field's response): 82 s on 4 vCPUs (Intel Xeon Platinum 8259CL).", "r²SCAN single point with band energies, 2 runs (13 atoms, 64 k-points): 10 s (bands at 1 k-point) and 21 s (bands at 105 k-points) on 4 vCPUs (AMD EPYC).", "r²SCAN single point with band energies (13 atoms, 64 k-points, bands at 393 k-points): 13 s on 16 vCPUs (AMD EPYC).", "Together these used 11 vCPU-minutes."]}}